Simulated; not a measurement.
{"formula": "Ca2Zn4GaSi3", "space_group": "P-4m2", "property": "plasma frequency and Fermi velocity", "method": {"name": "r²SCAN", "program": "The DFT code and BoltzTraP2 26.3.1", "known_error": "In our tests on 28 metals, its plasma frequencies missed the measured ones by 13% in the median and were mostly too high, most of all in the magnets Fe and FeSn, at 1.7 and 2.6 times the measured."}, "notes": ["BoltzTraP2 interpolated the bands from 720 irreducible k-points. The sums over the Fermi surface are at 300 K, without spin–orbit coupling. The plasma frequency is Drude's, unscreened. All electrons are taken to have one mean free path λ, which isn't calculated. Correlations that make electrons heavier are left out."], "values": {"plasma_frequency_eV": 4.41, "rms_fermi_velocity_1e5_m_per_s": 8.35, "resistivity_times_mean_free_path_1e-16_ohm_m2": 24.3, "lowest_plasma_frequency_eV": 1.62, "highest_plasma_frequency_eV": 5.28, "resistivity_times_mean_free_path_along_best_axis_1e-16_ohm_m2": 17.5, "resistivity_times_mean_free_path_along_worst_axis_1e-16_ohm_m2": 112}, "structure": {"cell": {"a": 4.121, "c": 10.601}, "sites": [["Ca", "2g", 0, 0.5, 0.2463], ["Zn", "1a", 0, 0, 0], ["Zn", "1b", 0.5, 0.5, 0], ["Zn", "2g", 0, 0.5, 0.6393], ["Ga", "1c", 0.5, 0.5, 0.5], ["Si", "1d", 0, 0, 0.5], ["Si", "2g", 0, 0.5, 0.8642]], "relaxed_in": "r²SCAN", "starting_structure": "a calculated one from the Alexandria database"}, "ground_state": {"method": "r²SCAN", "program": "dft", "energy_above_hull_meV_per_atom": 17, "magnetic_order": "none"}, "notes_on_the_results": {"notes": ["The plasma frequency is 5.28 eV in the ab plane and 1.62 along c, with a root mean square of 4.41. On their own k-mesh, these sums have 0.19 states per eV and atom at the Fermi level.", "The resistivity times λ is 17.5 × 10⁻¹⁶ Ω m² in the ab plane and 112 along c, with a harmonic mean of 24.3."]}, "run_times": {"this_property": ["r²SCAN single point with band energies (10 atoms, 256 k-points, bands at 50 k-points): 17 s on 4 vCPUs (AMD EPYC).", "r²SCAN single point with band energies, 6 runs (10 atoms, 256 k-points): from 12 s (bands at 126 k-points) to 23 s (bands at 720 k-points) on 16 vCPUs (AMD EPYC), summing to 1.7 min.", "BoltzTraP2, band interpolation and Boltzmann transport, 4 runs (10 atoms, 4 bands): from 7 s (50 irreducible k-points) to 9 s (720 irreducible k-points) on 4 vCPUs (AMD EPYC), summing to 30 s.", "Together these used 30 vCPU-minutes."]}}